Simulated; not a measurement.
{"formula": "BaLaCuS3", "space_group": "Pnma", "property": "phonon spectrum", "method": {"name": "harmonic phonons by finite displacements in r²SCAN+rVV10", "program": "The DFT code for the forces and phonopy 4.13 for the interpolation, with our own scripts for the force constants and sums", "known_error": "In our tests of r²SCAN on insulators without moments, the highest optical frequency at Γ, without any longitudinal shift, was typically 1.3% from the measured one (91 crystals) and the entropy at 298 K 1.2% (62), with nine in ten within about 6 and 4%, but one soft polar mode was 30% too low."}, "notes": ["The force constants are from frozen waves at 8 distinct wavevectors, on a superlattice that is at least 8 Å across.", "The LO–TO splitting is from Born charges and ε∞ found by perturbation theory with r²SCAN.", "The optical frequencies at Γ are without the shift of the longitudinal modes.", "On a superlattice under 10 Å across the displacements may be off by 5% or more, since it has few of the long waves on which they rest.", "The sums over the modes are given whether or not the crystal survives to each temperature, and leave out anharmonicity and thermal expansion.", "An instability between the calculated wavevectors could be missed, as could a weak one to a uniform strain.", "The Debye temperature is that of a Debye spectrum with the same mean frequency, and can lie far from the usual one, which rests on the sound waves.", "The dispersion's lines are in the reciprocal axes of the conventional cell, and run from Γ up to the wave that doubles the primitive cell. A point with * is interpolated, which is least sure for the lowest branches, and can make a real mode imaginary. At ζ = 0 the longitudinal modes have their shift for that direction. On a superlattice under 10 Å across, a low mode with * can be off by half or more, as one was in our test of HfVGe.", "Wavevectors q are in the reciprocal axes of the conventional cell.", "The remaining notes are on the crystal's structure and ground state.", "A crystal with this formula and space group has been made, but this one began from another, predicted structure, and needn't have the same arrangement of atoms.", "r²SCAN+rVV10 puts Cu's and Ag's filled d levels too high, so such a compound's gap is typically 0.6 to 1.1 eV too narrow, and can close."], "caution": "The crystal's structure or ground state is in some doubt; see the notes after the results.", "values": {"has_imaginary_modes": false, "highest_frequency_cm-1": 308, "optical_frequencies_at_gamma_cm-1": [38, 48, 54, 61, 64, 68, 70, 71, 72, 74, 74, 74, 77, 77, 79, 83, 84, 86, 87, 90, 94, 102, 104, 108, 108, 111, 111, 112, 117, 122, 127, 140, 155, 184, 185, 187, 187, 195, 199, 199, 204, 208, 208, 209, 211, 215, 217, 219, 222, 225, 225, 226, 226, 229, 229, 238, 253, 253, 255, 255, 271, 273, 277, 277, 279, 281, 281, 299, 300], "highest_longitudinal_frequency_at_gamma_cm-1": 308, "frequencies_at_zone_boundary_cm-1": {"q = (1/2, 0, 1/2)": [24, 24, 46, 46, 47, 47, 50, 50, 68, 68, 78, 78, 79, 79, 80, 80, 83, 83, 84, 84, 89, 89, 89, 89, 100, 100, 104, 104, 109, 109, 115, 115, 136, 136, 137, 137, 184, 184, 186, 186, 202, 202, 203, 203, 206, 206, 216, 216, 217, 217, 223, 223, 224, 224, 226, 226, 238, 238, 240, 240, 263, 263, 265, 265, 277, 277, 277, 277, 299, 299, 300, 300], "q = (0, 0, 1/2)": [29, 29, 34, 34, 40, 40, 58, 58, 64, 64, 70, 70, 74, 74, 79, 79, 80, 80, 82, 82, 86, 86, 98, 98, 101, 101, 109, 109, 109, 109, 122, 122, 126, 126, 148, 148, 184, 184, 187, 187, 197, 197, 201, 201, 208, 208, 211, 211, 221, 221, 224, 224, 225, 225, 226, 226, 235, 235, 244, 244, 259, 259, 270, 270, 274, 274, 281, 281, 285, 285, 299, 299], "q = (1/2, 0, 0)": [36, 36, 38, 38, 44, 44, 61, 61, 66, 66, 71, 71, 75, 75, 79, 79, 80, 80, 87, 87, 88, 88, 94, 94, 97, 97, 108, 108, 110, 110, 115, 115, 130, 130, 140, 140, 184, 184, 186, 186, 202, 202, 204, 204, 207, 207, 212, 212, 217, 217, 222, 222, 224, 224, 228, 228, 237, 237, 242, 242, 263, 263, 265, 265, 276, 276, 277, 277, 296, 296, 304, 304], "q = (0, 1/2, 0)": [69, 69, 71, 71, 72, 72, 74, 74, 78, 78, 79, 79, 90, 90, 92, 92, 93, 93, 94, 94, 96, 96, 105, 105, 106, 106, 111, 111, 112, 112, 136, 136, 140, 140, 143, 143, 197, 197, 204, 204, 205, 205, 208, 208, 214, 214, 217, 217, 226, 226, 229, 229, 232, 232, 233, 233, 242, 242, 249, 249, 249, 249, 253, 253, 265, 265, 272, 272, 272, 272, 294, 294], "q = (0, 1/2, 1/2)": [69, 69, 71, 71, 71, 71, 74, 74, 78, 78, 79, 79, 90, 90, 91, 91, 94, 94, 94, 94, 96, 96, 103, 103, 106, 106, 110, 110, 117, 117, 133, 133, 136, 136, 147, 147, 196, 196, 203, 203, 208, 208, 209, 209, 213, 213, 219, 219, 225, 225, 228, 228, 229, 229, 234, 234, 246, 246, 247, 247, 250, 250, 253, 253, 266, 266, 266, 266, 276, 276, 294, 294], "q = (1/2, 1/2, 0)": [71, 71, 71, 71, 75, 75, 75, 75, 78, 78, 78, 78, 91, 91, 91, 91, 94, 94, 94, 94, 102, 102, 102, 102, 109, 109, 109, 109, 121, 121, 121, 121, 141, 141, 141, 141, 200, 200, 200, 200, 206, 206, 206, 206, 220, 220, 220, 220, 226, 226, 226, 226, 230, 230, 230, 230, 247, 247, 247, 247, 250, 250, 250, 250, 269, 269, 269, 269, 285, 285, 285, 285], "q = (1/2, 1/2, 1/2)": [71, 71, 71, 71, 75, 75, 75, 75, 78, 78, 78, 78, 92, 92, 92, 92, 94, 94, 94, 94, 102, 102, 102, 102, 110, 110, 110, 110, 121, 121, 121, 121, 141, 141, 141, 141, 200, 200, 200, 200, 207, 207, 207, 207, 219, 219, 219, 219, 226, 226, 226, 226, 230, 230, 230, 230, 247, 247, 247, 247, 250, 250, 250, 250, 269, 269, 269, 269, 285, 285, 285, 285]}, "dispersion_cm-1": {"(ζ, 0, 0)": {"ζ = 0": [0, 0, 0, 38, 48, 54, 61, 64, 68, 70, 71, 72, 74, 74, 75, 77, 77, 79, 83, 84, 86, 88, 90, 94, 104, 104, 108, 108, 111, 112, 112, 121, 124, 127, 140, 155, 184, 185, 187, 187, 195, 199, 204, 206, 208, 208, 209, 211, 217, 219, 222, 223, 225, 225, 226, 226, 229, 238, 244, 253, 253, 255, 271, 273, 274, 277, 279, 281, 281, 299, 300, 308], "ζ = 1/4*": [19, 20, 32, 43, 53, 54, 56, 57, 60, 66, 73, 74, 75, 77, 78, 79, 80, 80, 82, 85, 88, 89, 89, 93, 101, 102, 107, 108, 110, 110, 113, 119, 125, 131, 137, 150, 184, 185, 186, 187, 197, 201, 205, 206, 207, 208, 208, 213, 216, 220, 222, 223, 224, 225, 225, 227, 233, 238, 244, 245, 257, 260, 268, 269, 276, 277, 278, 279, 287, 299, 302, 307], "ζ = 1/2": [36, 36, 38, 38, 44, 44, 61, 61, 66, 66, 71, 71, 75, 75, 79, 79, 80, 80, 87, 87, 88, 88, 94, 94, 97, 97, 108, 108, 110, 110, 115, 115, 130, 130, 140, 140, 184, 184, 186, 186, 202, 202, 204, 204, 207, 207, 212, 212, 217, 217, 222, 222, 224, 224, 228, 228, 237, 237, 242, 242, 263, 263, 265, 265, 276, 276, 277, 277, 296, 296, 304, 304]}, "(0, ζ, 0)": {"ζ = 0": [0, 0, 0, 38, 48, 54, 61, 64, 68, 70, 71, 72, 74, 74, 75, 77, 77, 80, 83, 84, 86, 87, 90, 94, 102, 104, 108, 108, 111, 111, 112, 117, 121, 127, 140, 155, 185, 187, 187, 195, 199, 199, 204, 207, 208, 209, 211, 211, 215, 217, 222, 225, 225, 226, 226, 229, 229, 238, 253, 253, 255, 255, 271, 273, 277, 277, 279, 281, 281, 282, 299, 300], "ζ = 1/4*": [50, 54, 56, 60, 64, 65, 68, 72, 75, 76, 80, 81, 81, 84, 87, 89, 91, 94, 95, 96, 99, 100, 103, 105, 107, 107, 108, 110, 112, 114, 117, 118, 120, 125, 138, 145, 198, 198, 200, 201, 203, 206, 207, 207, 213, 214, 215, 215, 219, 219, 220, 228, 230, 231, 236, 238, 239, 241, 244, 249, 249, 251, 259, 259, 264, 271, 272, 272, 274, 280, 293, 294], "ζ = 1/2": [69, 69, 71, 71, 72, 72, 74, 74, 78, 78, 79, 79, 90, 90, 92, 92, 93, 93, 94, 94, 96, 96, 105, 105, 106, 106, 111, 111, 112, 112, 136, 136, 140, 140, 143, 143, 197, 197, 204, 204, 205, 205, 208, 208, 214, 214, 217, 217, 226, 226, 229, 229, 232, 232, 233, 233, 242, 242, 249, 249, 249, 249, 253, 253, 265, 265, 272, 272, 272, 272, 294, 294]}, "(0, 0, ζ)": {"ζ = 0": [0, 0, 0, 38, 48, 54, 61, 64, 68, 70, 71, 72, 74, 74, 75, 77, 77, 79, 83, 84, 86, 87, 90, 97, 102, 104, 108, 108, 111, 111, 112, 117, 127, 134, 140, 155, 184, 185, 187, 187, 195, 199, 199, 204, 208, 208, 211, 215, 217, 219, 222, 224, 225, 225, 226, 226, 229, 238, 245, 253, 255, 255, 271, 272, 273, 277, 277, 281, 281, 290, 299, 300], "ζ = 1/4*": [16, 18, 19, 43, 45, 48, 56, 62, 67, 70, 70, 71, 73, 74, 75, 77, 78, 79, 83, 83, 83, 89, 93, 98, 102, 105, 106, 109, 110, 110, 116, 119, 126, 132, 143, 153, 184, 185, 187, 187, 196, 199, 200, 203, 208, 208, 211, 212, 219, 221, 222, 224, 225, 225, 226, 226, 230, 239, 242, 249, 257, 258, 270, 272, 273, 275, 281, 281, 281, 289, 299, 299], "ζ = 1/2": [29, 29, 34, 34, 40, 40, 58, 58, 64, 64, 70, 70, 74, 74, 79, 79, 80, 80, 82, 82, 86, 86, 98, 98, 101, 101, 109, 109, 109, 109, 122, 122, 126, 126, 148, 148, 184, 184, 187, 187, 197, 197, 201, 201, 208, 208, 211, 211, 221, 221, 224, 224, 225, 225, 226, 226, 235, 235, 244, 244, 259, 259, 270, 270, 274, 274, 281, 281, 285, 285, 299, 299]}}, "density_of_states": {"bin_width_cm-1": 20, "percent_of_modes": [0, 1, 3, 12, 14, 12, 5, 1, 0, 4, 14, 11, 8, 8, 4, 0]}, "mean_frequency_cm-1": 164, "mean_frequency_by_element_cm-1": {"Ba": 90, "La": 116, "Cu": 111, "S": 223}, "debye_temperature_of_the_mean_frequency_K": 315, "widest_gap_cm-1": 29, "branch_groups": [{"branches": 36, "range_cm-1": [0, 155], "kinetic_energy_percent": {"Ba": 32, "La": 29, "Cu": 29}}, {"branches": 36, "range_cm-1": [184, 308], "kinetic_energy_percent": {"S": 90}}], "zero_point_energy_meV_per_atom": 30.5, "vibrational_free_energy_meV_per_atom": {"50 K": 30, "100 K": 26, "200 K": 5, "298 K": -26, "600 K": -164, "1000 K": -407}, "vibrational_entropy_J_per_K_mol_atoms": {"50 K": 4.2, "100 K": 12.4, "200 K": 25.8, "298 K": 34.8, "600 K": 51.7, "1000 K": 64.3}, "isochoric_heat_capacity_J_per_K_mol_atoms": {"50 K": 8.0, "100 K": 15.9, "200 K": 21.8, "298 K": 23.4, "600 K": 24.6, "1000 K": 24.8}, "isochoric_specific_heat_at_298_K_J_per_g_K": 0.323, "mean_on_site_force_constant_N_per_m": {"Ba": 74, "La": 135, "Cu": 56, "S": 99}, "rms_displacement_along_one_axis_at_298_K_Å": {"Ba": 0.098, "La": 0.087, "Cu": 0.12, "S": 0.093}, "rms_displacement_along_one_axis_at_0_K_Å": {"Ba": 0.039, "La": 0.036, "Cu": 0.053, "S": 0.052}, "rms_displacement_by_axis_at_298_K_Å": {"Ba": {"a": 0.109, "b": 0.085, "c": 0.097}, "La": {"a": 0.08, "b": 0.076, "c": 0.103}, "Cu": {"a": 0.103, "b": 0.136, "c": 0.117}, "S": {"a": 0.092, "b": 0.088, "c": 0.098}}}, "structure": {"cell": {"a": 10.907, "b": 4.132, "c": 13.128}, "sites": [["Ba", "4c", 0.2086, 0.25, 0.0073], ["La", "4c", 0.4887, 0.25, 0.7748], ["Cu", "4c", 0.2642, 0.25, 0.2836], ["S", "4c", 0.1051, 0.25, 0.4024], ["S", "4c", 0.2475, 0.25, 0.6867], ["S", "4c", 0.4487, 0.25, 0.3726]], "relaxed_in": "r²SCAN+rVV10", "starting_structure": "a calculated one from the Open Quantum Materials Database"}, "ground_state": {"method": "r²SCAN+rVV10", "program": "dft", "energy_above_hull_meV_per_atom": 14, "magnetic_order": "none"}, "notes_on_the_results": {"notes": ["The zone's boundary is listed only where a wave doubles the cell. The softest mode there has 44% of its kinetic energy on Ba, 31% on La and 18% on S. Ba moves furthest.", "The remaining notes are on the crystal's structure and ground state.", "The crystal lies 14 meV per atom above another structure of this formula, one from the Materials Project in space group Pnma too but with its atoms arranged differently."]}, "run_times": {"this_property": ["r²SCAN+rVV10 single point, 99 runs: from 15 s (24 atoms, 48 k-points) to 89 s (48 atoms, 24 k-points) on 16 vCPUs, summing to 70 min.", "r²SCAN DFPT permittivity and Born charges with their ground state (24 atoms, 40 k-points, further k-points of its own for the field's response): 70 s on 16 vCPUs (AMD EPYC).", "phonopy, phonon spectrum and thermal properties from given force constants (24 atoms): 4 s on 4 vCPUs (AMD EPYC).", "phonopy, phonon density of states from given force constants (24 atoms): 2 s on 4 vCPUs (AMD EPYC).", "phonopy, phonon dispersion from given force constants (24 atoms): 2 s on 4 vCPUs (AMD EPYC).", "Together these used 19 vCPU-hours."]}}